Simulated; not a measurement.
{"formula": "Y3IrC4", "space_group": "C2/m", "property": "plasma frequency and Fermi velocity", "method": {"name": "r²SCAN", "program": "The DFT code and BoltzTraP2 26.3.1", "known_error": "In our tests on 28 metals, its plasma frequencies missed the measured ones by 13% in the median and were mostly too high, most of all in the magnets Fe and FeSn, at 1.7 and 2.6 times the measured."}, "notes": ["BoltzTraP2 interpolated the bands from 1326 irreducible k-points. The sums over the Fermi surface are at 300 K, without spin–orbit coupling. The plasma frequency is Drude's, unscreened. All electrons are taken to have one mean free path λ, which isn't calculated. Correlations that make electrons heavier are left out."], "caution": "The crystal's structure or ground state is in some doubt; see the notes after the results.", "values": {"plasma_frequency_eV": 2.9, "rms_fermi_velocity_1e5_m_per_s": 4.57, "resistivity_times_mean_free_path_1e-16_ohm_m2": 28.2, "lowest_plasma_frequency_eV": 1.97, "highest_plasma_frequency_eV": 3.78, "resistivity_times_mean_free_path_along_best_axis_1e-16_ohm_m2": 17.9, "resistivity_times_mean_free_path_along_worst_axis_1e-16_ohm_m2": 53.9}, "structure": {"cell": {"a": 16.352, "b": 3.619, "c": 4.246, "beta": 100.47}, "sites": [["Y", "2a", 0, 0, 0], ["Y", "4i", 0.1772, 0, 0.7034], ["Ir", "2d", 0, 0.5, 0.5], ["C", "4i", 0.3251, 0, 0.7818], ["C", "4i", 0.3978, 0, 0.6777]], "relaxed_in": "r²SCAN", "starting_structure": "a calculated one from the Alexandria database"}, "ground_state": {"method": "r²SCAN", "program": "dft", "energy_above_hull_meV_per_atom": 104, "magnetic_order": "none"}, "notes_on_the_results": {"notes": ["The plasma frequency is 3.78 eV at 14° from a, 2.65 along b and 1.97 at 14° from the normal to the ab plane, with a root mean square of 2.90. On their own k-mesh, these sums have 0.24 states per eV and atom at the Fermi level.", "The resistivity times λ is 17.9 × 10⁻¹⁶ Ω m² at 17° from a, 31.5 along b and 53.9 at 17° from the normal to the ab plane, with a harmonic mean of 28.2.", "The remaining notes are on the crystal's structure and ground state.", "Another structure of this formula, one built by analogy with a form of Sc₃IrC₄, in space group Immm, lies 25 meV per atom below the crystal."]}, "run_times": {"this_property": ["r²SCAN single point with band energies, 5 runs (8 atoms, 405 k-points): from 4 s (bands at 184 k-points) to 9 s (bands at 320 k-points) on 16 vCPUs, summing to 30 s.", "BoltzTraP2, band interpolation and Boltzmann transport, 3 runs (8 atoms, 4 bands): from 3 s (184 irreducible k-points) to 8 s (1,326 irreducible k-points) on 4 vCPUs (AMD EPYC), summing to 14 s.", "Together these used 8.9 vCPU-minutes."]}}